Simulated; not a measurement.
{"formula": "Ca4SbBr5", "space_group": "C2/m", "property": "Mössbauer parameters", "of": {"nucleus": "121Sb"}, "method": {"name": "r²SCAN+rVV10", "program": "dft", "known_error": "In our tests its isomer shifts missed 16 measured ones by 0.5 mm/s on average, and its quadrupole couplings missed 83 measured ones of various elements, three of them Sb's, by 10% in the median."}, "notes": ["The parameters are for atoms at rest. Velocities are for the γ ray of 37.13 keV. The coupling is eQVzz, for the ground level's tabulated quadrupole moment Q of −543 mb (Stone, IAEA, INDC(NDS)-0833, 2021).", "The isomer shift is against InSb, from the density at the nucleus by a straight line that is fitted to the measured shifts of 16 sites. In our tests that line put InSb itself at +0.47 mm/s, and not at zero. How well it ranks similar crystals hasn't been tested.", "Spin–orbit coupling is left out, which can move the gradients at and beside Sb. In our tests it moved some heavy elements' by next to nothing, and Bi's in Bi₂Se₃ by over half.", "The remaining notes are on the crystal's structure and ground state.", "The gap of a halide in r²SCAN+rVV10 is typically 25 to 35% too narrow, by our tests."], "structure": {"cell": {"a": 18.497, "b": 4.33, "c": 8.466, "beta": 106.35}, "sites": [["Ca", "4i", 0.1704, 0, 0.1151], ["Ca", "4i", 0.495, 0, 0.7476], ["Sb", "2a", 0, 0, 0], ["Br", "2c", 0, 0, 0.5], ["Br", "4i", 0.3317, 0, 0.138], ["Br", "4i", 0.3283, 0, 0.6557]], "relaxed_in": "r²SCAN+rVV10", "starting_structure": "a calculated one from the Alexandria database"}, "values": {"sites": {"Sb": {"isomer_shift_mm_per_s": 1.77, "quadrupole_coupling_mm_per_s": 1.2, "Vzz_1e21_V_per_m2": -2.74, "asymmetry": 0.52, "Vzz_axis": "along b"}}}, "ground_state": {"method": "r²SCAN+rVV10", "program": "dft", "energy_above_hull_meV_per_atom": 15, "magnetic_order": "none"}, "notes_on_the_results": {"notes": ["By Löwdin's projections, Sb's valence shell holds 1.55 s and 4.37 p electrons, of which the p orbital along the axis of Vzz holds 1.44 electrons, and the two across it 1.46 each on average. These counts move charge from anions to cations, so they compare only between sites with like neighbours, and to about 0.03 electron. In our tests an imbalance of under 0.2 electron followed the gradient poorly. In a few test crystals an s electron was worth about −19 mm/s of shift, and a p electron +1."]}, "run_times": {"this_property": ["r²SCAN+rVV10 single point with electric field gradients (10 atoms, 135 k-points): 10 s on 16 vCPUs (Intel Xeon).", "r²SCAN+rVV10 single point (10 atoms, 135 k-points): 11 s on 16 vCPUs (Intel Xeon).", "Together these used 5.6 vCPU-minutes."]}}